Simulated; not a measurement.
{"formula": "Zn(N3)2", "space_group": "C2", "property": "electric field gradients and quadrupole couplings", "method": {"name": "r²SCAN", "program": "dft", "known_error": "In our tests on 74 crystals, 83 quadrupole couplings of various elements lay typically 10% from the measured ones, and within 25% four times in five, though small ones can be far off."}, "notes": ["The gradients are for atoms at rest. Vzz is the tensor's principal value of largest size. A coupling is the size of eQVzz/h, for the isotope's tabulated quadrupole moment Q (Stone, IAEA, INDC(NDS)-0833, 2021). A site's number counts its element's sites in the structure's order.", "The remaining notes are on the crystal's structure and ground state.", "r²SCAN makes azides too stable beside N₂. So an azide can seem stable though the real one would release energy by giving off N₂.", "The gap in r²SCAN is typically 20 to 30% too narrow, by our tests."], "caution": "Some of these results are doubtful; see the notes after them.", "values": {"sites": {"Zn": {"Vzz_1e21_V_per_m2": 3.71, "asymmetry": 0.53, "isotope": "67Zn", "quadrupole_coupling_size_MHz": 10.9, "highest_NQR_line_MHz": 3.13}, "N1": {"Vzz_1e21_V_per_m2": 2.94, "asymmetry": 0.49, "Vzz_axis": "at 90° to its shortest bond (to N)", "isotope": "14N", "quadrupole_coupling_size_MHz": 1.45, "highest_NQR_line_MHz": 1.27}, "N2": {"Vzz_1e21_V_per_m2": -0.61, "asymmetry": 0.6, "Vzz_axis": "along b (towards a neighbouring N)", "isotope": "14N", "quadrupole_coupling_size_MHz": 0.301, "highest_NQR_line_MHz": 0.27}, "N3": {"Vzz_1e21_V_per_m2": 8.37, "asymmetry": 0.46, "Vzz_axis": "along b (towards a neighbouring N)", "isotope": "14N", "quadrupole_coupling_size_MHz": 4.14, "highest_NQR_line_MHz": 3.57}, "N4": {"Vzz_1e21_V_per_m2": -0.99, "asymmetry": 0.2, "Vzz_axis": "at 21° to its shortest bond (to N)", "isotope": "14N", "quadrupole_coupling_size_MHz": 0.488, "highest_NQR_line_MHz": 0.39}, "N5": {"Vzz_1e21_V_per_m2": 4.85, "asymmetry": 0.24, "Vzz_axis": "towards a neighbouring N", "isotope": "14N", "quadrupole_coupling_size_MHz": 2.4, "highest_NQR_line_MHz": 1.94}, "N6": {"Vzz_1e21_V_per_m2": 2.76, "asymmetry": 0.5, "Vzz_axis": "at 87° to its shortest bond (to N)", "isotope": "14N", "quadrupole_coupling_size_MHz": 1.37, "highest_NQR_line_MHz": 1.19}, "N7": {"Vzz_1e21_V_per_m2": -0.75, "asymmetry": 0.81, "Vzz_axis": "towards a neighbouring N", "isotope": "14N", "quadrupole_coupling_size_MHz": 0.373, "highest_NQR_line_MHz": 0.356}, "N8": {"Vzz_1e21_V_per_m2": 8.39, "asymmetry": 0.43, "Vzz_axis": "towards a neighbouring N", "isotope": "14N", "quadrupole_coupling_size_MHz": 4.15, "highest_NQR_line_MHz": 3.56}}}, "structure": {"cell": {"a": 10.97, "b": 5.635, "c": 7.185, "beta": 117.37}, "sites": [["Zn", "4c", 0.1412, 0, 0.931], ["N", "2a", 0, 0.4399, 0], ["N", "2a", 0, 0.641, 0], ["N", "2a", 0, 0.8579, 0], ["N", "2b", 0, 0.1806, 0.5], ["N", "4c", 0.0848, 0.1899, 0.6738], ["N", "4c", 0.1555, 0.6727, 0.4965], ["N", "4c", 0.1875, 0.6871, 0.6706], ["N", "4c", 0.2191, 0.7072, 0.856]], "relaxed_in": "r²SCAN", "starting_structure": "a calculated one from the Materials Cloud three-dimensional crystals database, as copied in the data set Massive Atomic Diversity"}, "ground_state": {"method": "r²SCAN", "program": "dft", "energy_above_hull_meV_per_atom": 415, "magnetic_order": "none"}, "notes_on_the_results": {"notes": ["By Löwdin's projections, N3's p orbital along the axis of Vzz holds 1.15 electrons, and the two across it 1.52 each on average; N5's p orbital along the axis of Vzz holds 1.22 electrons, and the two across it 1.37 each on average; N8's p orbital along the axis of Vzz holds 1.16 electrons, and the two across it 1.52 each on average. These counts move charge from anions to cations, so they compare only between sites with like neighbours, and to about 0.03 electron. In our tests such counts followed large changes of a gradient, but not always those of about 10%.", "Where the asymmetry is near 1, Vzz's sign and axis say little."]}, "run_times": {"this_property": ["r²SCAN single point with electric field gradients (14 atoms, 192 k-points): 18 s on 4 vCPUs (AMD EPYC).", "r²SCAN single point (14 atoms, 192 k-points): 26 s on 4 vCPUs (AMD EPYC).", "Together these used 2.9 vCPU-minutes."]}}